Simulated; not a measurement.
{"formula": "CaFe2Ti2(PO4)6", "space_group": "R3", "property": "piezoelectric response", "method": {"name": "r²SCAN+U (U = 2.5 eV on Fe and 1.4 eV on Ti), from the Berry phases and stresses of strained cells, the Born charges and the vibrations at Γ, at 0 K, with those charges from Berry phases, and with the electronic permittivity in HSE06, in its magnetic order", "program": "dft", "known_error": "In our tests of r²SCAN on three crystals like wurtzite, d₃₃ was 2 to 20% from the measured one, and a soft crystal's coefficients, or those whose electrons' and atoms' parts largely cancel, can be much further off; none of those tests was on a magnet."}, "notes": ["Perturbation theory here doesn't take r²SCAN with spin, so the electronic permittivity, on which k² and g rest in part, is HSE06's. In our tests HSE06's electronic permittivity was 5% below the measured one in MnO, and 7 to 25% below PBEsol+U's in four oxides.", "The coefficients are the independent ones of one domain, in Voigt's notation, with x along a and y in the plane of a and b. e is for a held strain, and d for a free crystal. Both change sign in the inverted crystal.", "The remaining notes are on the crystal's structure and ground state.", "In our tests on oxides, the gap in r²SCAN with a U missed measured ones by 0.5 eV on average, and was about as often too wide as too narrow.", "r²SCAN+U can choose the wrong magnetic order, or give one to a crystal that really has none."], "caution": "The crystal's structure or ground state is in some doubt; see the notes after the results.", "structure": {"cell": {"a": 8.273, "c": 22.185}, "sites": [["Ca", "3a", 0, 0, -0.0003], ["Fe", "3a", 0, 0, 0.1473], ["Fe", "3a", 0, 0, 0.6473], ["Ti", "3a", 0, 0, 0.3537], ["Ti", "3a", 0, 0, 0.853], ["P", "9b", 0.0037, 0.2852, 0.747], ["P", "9b", 0.0427, 0.6637, 0.918], ["O", "9b", 0.0192, 0.8102, 0.1919], ["O", "9b", -0.0271, 0.805, 0.9133], ["O", "9b", 0.0846, 0.219, 0.6955], ["O", "9b", 0.0825, 0.2246, 0.4004], ["O", "9b", 0.144, 0.4756, 0.4733], ["O", "9b", 0.1872, 0.7385, 0.969], ["O", "9b", 0.2022, 0.7494, 0.2633], ["O", "9b", 0.1447, 0.4937, 0.7503]], "relaxed_in": "r²SCAN+U (U = 2.5 eV on Fe and 1.4 eV on Ti)", "starting_structure": "a calculated one from the Materials Project"}, "values": {"largest_longitudinal_e_C_per_m2": 0.18, "largest_longitudinal_d_pC_per_N": 1.7, "largest_shear_d_pC_per_N": 8.4, "size_of_hydrostatic_d_pC_per_N": 3.4, "largest_longitudinal_g_mV_m_per_N": 8.1, "largest_thickness_coupling_k2_percent": 0.2, "largest_shear_thickness_coupling_k2_percent": 1.1, "largest_clamped_film_e31f_C_per_m2": 0.65, "largest_harvesting_figure_GPa": 2.1, "e_C_per_m2": {"e11": 0.07, "e14": -0.48, "e15": 0.14, "e22": -0.16, "e31": -0.19, "e33": -0.05}, "d_pC_per_N": {"d11": 0.1, "d14": -8.0, "d15": 2.7, "d22": -1.6, "d31": -2.2, "d33": 1.1}, "elastic_constants_GPa": {"C11": 110, "C12": 1.3, "C13": 50.9, "C33": 159, "C44": 60.1, "C14": -7.6, "C15": -0.1}}, "ground_state": {"method": "r²SCAN+U", "program": "dft", "energy_above_hull_meV_per_atom": 53, "magnetic_order": "ferromagnetic", "kind_of_order_is_decided_in_this_method": false}, "notes_on_the_results": {"notes": ["For one entry of the Born tensor of the site Fe2, r²SCAN+U gives 0.58 e and HSE06 gives −1.60 e. So large a difference is rare in our runs, and either calculation's Born charges may be far off, as may any figure that rests on them.", "The longitudinal e is largest in size along (x, y, z) = (0.92, 0.38, 0.14), at +0.18 C/m². Of that, 0.00 comes from the electrons with the atoms held, and +0.18 from the atoms' shifts, to which the vibration at 79 cm⁻¹ (64% O and 27% Ca, by kinetic energy) gives +0.09.", "A plate's most nearly longitudinal thickness vibration has a coupling k² of up to 0.2%, with the plate's normal along (x, y, z) = (0.90, 0.37, 0.21). Along it, the static permittivity with the cell held is 22.7, and the stiffness against stretching is 110 GPa. A shear thickness vibration's k² is up to 1.1%, with the normal along (x, y, z) = (0.43, 0.67, 0.60). Its motion is along (x, y, z) = (0.82, −0.56, 0.15), with an e of 0.35 C/m² in size and a stiffness at zero field of 57.0 GPa. The static permittivity along that normal is 20.7.", "In a film that its substrate holds in the plane, the transverse coefficient e₃₁,f, which is the charge on its faces for a stretch in the plane, is up to 0.65 C/m² in size, with the film's normal along (x, y, z) = (0.95, 0.26, 0.19). With that normal, e₃₁,f is −0.65 C/m² for a stretch along (x, y, z) = (−0.32, 0.68, 0.66), against +0.30 for one across that. Of the −0.65, +0.07 comes from the electrons with the atoms held, and −0.72 from the atoms' shifts. The harvesting figure e₃₁,f²/ε is up to 2.1 GPa, with the normal along (x, y, z) = (0.95, 0.23, 0.22), where the film's relative permittivity is 22.7.", "In size, the largest longitudinal d is 1.7 pC/N, along (x, y, z) = (0.00, −0.99, 0.10). The largest voltage coefficient g of a plate with electrodes on its faces, which is d over the free crystal's permittivity, both along its normal, is 8.1 mV m/N, along (x, y, z) = (0.00, −0.99, 0.13). The largest shear coefficient of any cut is 8.4 pC/N in size, with the field along (x, y, z) = (0.98, 0.00, 0.20), and the shear in the plane normal to the field. The hydrostatic coefficient, which is the polarisation that an equal pressure on all sides gives, is 3.4 pC/N in size. For a field along the polar axis, in whichever sense gives the larger result, the least of the three principal strain coefficients is −1.1 pC/N.", "For comparison, the crystal was relaxed again and calculated wholly in PBEsol, with a U of 3.5 eV on Fe. Its volume there is 0.1% larger. Its gap on the k-mesh is then 0.59 eV. That gives a largest longitudinal e of 0.29 C/m² and d of 2.9 pC/N. That relaxation, and any run in PBEsol with phonons or Berry phases, count in this record's times, but not in its values.", "The remaining notes are on the crystal's structure and ground state.", "The crystal's relaxation moved far from the starting structure.", "The magnetic order is undecided, since the lowest states are too close to rank with confidence."]}, "run_times": {"this_property": ["r²SCAN+U finite-difference Γ-point phonons with their ground state (35 atoms, 98 k-points, spin-polarised): 86 min on 16 vCPUs (Intel Xeon).", "r²SCAN+U single point with Berry-phase polarisation, 76 runs (35 atoms, spin-polarised): from 23 s (5×5×5 k-mesh) to 4.0 min (6×6×6 k-mesh) on 16 vCPUs, summing to 2.5 h.", "HSE06 single point (35 atoms, 25 k-points, spin-polarised): 12 min on 16 vCPUs (Intel Xeon).", "HSE06 DFPT permittivity and Born charges with their ground state (35 atoms, 25 k-points, further k-points of its own for the field's response, spin-polarised): 35 min on 32 vCPUs (Intel Xeon).", "PBEsol+U single point, 6 runs (35 atoms, 25 k-points, spin-polarised): 20 s to 2.6 min each on 4 vCPUs, summing to 9.3 min.", "PBEsol+U single point, 2 runs (35 atoms, spin-polarised): 33 s (98 k-points) and 52 s (128 k-points) on 16 vCPUs (Intel Xeon).", "PBEsol+U search for the lowest filling of the orbitals (35 atoms, 9 k-points, spin-polarised, light settings): 7.7 min on 4 vCPUs (Intel Xeon).", "PBEsol+U relaxation (35 atoms, 50 k-points, spin-polarised, 7 steps): 54 s on 16 vCPUs (Intel Xeon).", "PBEsol+U single point with band energies, 3 runs (35 atoms, 98 k-points, spin-polarised): from 41 s (bands at 15 k-points) to 1.8 min (bands at 70 k-points) on 16 vCPUs (Intel Xeon), summing to 3.6 min.", "PBEsol+U DFPT Γ-point phonons, permittivity and Born charges with their ground state (35 atoms, 98 k-points, further k-points of its own for the field's response, spin-polarised): 22 min on 16 vCPUs (Intel Xeon).", "PBEsol+U single point with Berry-phase polarisation, 5 runs (35 atoms, 6×6×6 k-mesh, spin-polarised): 25 s to 4.0 min each on 16 vCPUs, summing to 13 min.", "Together these used 97 vCPU-hours."]}}